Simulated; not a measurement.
{"formula": "ScNpZrO6", "space_group": "P4_2nm", "property": "relaxed structure and formation energy", "method": {"name": "r²SCAN", "program": "dft", "known_error": "On compounds of Pa to Cm in our tests, with or without rVV10, it missed over 50 measured formation enthalpies by 0.07 to 0.08 eV per atom and 147 volumes by 2.2% on average."}, "notes": ["A learned potential took the relaxation's first steps, and DFT finished it. No distortion of lower symmetry was looked for, except any that an order of spins or orbitals brings, so the crystal may be unstable against one.", "The values with spin–orbit coupling rest on a further run, with no atom moved and the spins started along c. All the others leave it out. With Pa to Cm we haven't tested the coupling's effect on the formation energy against measurement, and it can differ much between functionals and between programs.", "The hull is built from a list of measured and predicted phases of these elements, in the same method. Most of those were relaxed by a learned potential and then loosely by DFT, which in a few left the potential's cell as it was.", "In our tests the cohesive energies of 22 transition metals missed by 0.4 eV per atom on average, and a compound carries its elements' errors in proportion.", "In our tests the cohesive energies of Th to Cm missed by up to 1 eV per atom.", "A label such as O1 counts that element's sites, in the structure's order.", "Our list of phases has no other structure of this formula, so none was compared.", "A partly filled 5f shell has several states in r²SCAN, and a calculation can end in one that is up to 0.1 eV per atom above the lowest, with another gap and another ranking of the magnetic orders.", "The moments on neptunium are the spins alone, without the orbital moment, which opposes the spin and is usually as large or larger. The real moments on neptunium, and their order, may be quite different, or they may vanish.", "Neptunium has no stable isotope, so this crystal is radioactive.", "With spin–orbit coupling a gap in r²SCAN is usually too narrow, so it needn't be nearer the real one than the gap without.", "r²SCAN can choose the wrong magnetic order, or give one to a crystal that really has none."], "caution": "Some of these results are doubtful; see the notes after them.", "values": {"formation_energy_eV_per_atom": -3.558, "energy_above_hull_meV_per_atom": 55, "cohesive_energy_eV_per_atom": 7.02, "band_gap_eV": 1.02, "gap_is_direct": false, "least_direct_gap_eV": 1.08, "density_g_per_cm3": 6.52, "volume_Å3_per_atom": 13.28, "magnetic_order": "ferromagnetic", "kind_of_order_is_decided_in_this_method": false, "net_moment_μB_per_formula_unit": 2.0, "formation_energy_with_spin_orbit_eV_per_atom": -3.574, "band_gap_with_spin_orbit_eV": 0.84, "dimensions_of_bonding": 3, "is_polar": true, "nearest_neighbours_Å": {"Zr–O": 2.06, "Sc–O": 2.09, "Np–O": 2.13}, "neighbours": {"Sc": "6 O (2 at 2.09, 2 at 2.14 and 2 at 2.15 Å) [ScO₆ octahedron, angles 77 to 102°]", "Np": "6 O (4 at 2.13 and 2 at 2.18 Å) [NpO₆ octahedron, angles 77 to 102°]", "Zr": "6 O (2 at 2.06, 2 at 2.13 and 2 at 2.14 Å) [ZrO₆ octahedron, angles 77 to 102°]", "O1": "1 Zr at 2.06 Å, 1 Sc at 2.09 Å and 1 Np at 2.18 Å", "O2": "1 Np at 2.13 Å, 1 Zr at 2.13 Å and 1 Sc at 2.15 Å", "O3": "1 Np at 2.13 Å, 1 Zr at 2.14 Å and 1 Sc at 2.14 Å"}, "shortest_distances_of_other_pairs_Å": {"Sc–Zr": 3.22, "Sc–Np": 3.31, "Np–Zr": 3.33}, "lowest_mixture_of_other_formulas": [{"formula": "Sc2NpO6", "space_group": "P4_2/mnm", "share_of_atoms": 0.5, "formation_energy_eV_per_atom": -3.502, "structure_is_from": "Alexandria"}, {"formula": "ZrO2", "space_group": "P2_1/c", "share_of_atoms": 0.333, "formation_energy_eV_per_atom": -3.742, "structure_is_from": "the Materials Project"}, {"formula": "NpO2", "space_group": "Fm-3m", "share_of_atoms": 0.167, "formation_energy_eV_per_atom": -3.689, "structure_is_from": "the Materials Project"}], "energy_above_that_mixture_meV_per_atom": 55}, "structure": {"cell": {"a": 4.922, "c": 9.864}, "sites": [["Sc", "2a", 0, 0, 0], ["Np", "2a", 0, 0, 0.3358], ["Zr", "2a", 0, 0, 0.6732], ["O", "4c", 0.1873, 0.1873, 0.8351], ["O", "4c", 0.1909, 0.1909, 0.5041], ["O", "4c", 0.1934, 0.1934, 0.1687]], "relaxed_in": "r²SCAN", "before_relaxation": {"source": "a calculated one from the Alexandria database", "space_group": "P4_2nm", "cell": {"a": 4.953, "c": 9.948}, "sites": [["Sc", "2a", 0, 0, 0], ["Np", "2a", 0, 0, 0.3345], ["Zr", "2a", 0, 0, 0.6703], ["O", "4c", 0.1909, 0.1909, 0.8343], ["O", "4c", 0.1919, 0.1919, 0.5027], ["O", "4c", 0.1934, 0.1934, 0.1675]]}}, "notes_on_the_results": {"notes": ["Another state ties with parallel spins, which are shown by convention.", "Through its 6 O, Sc shares edges with 1 Np and 1 Zr, and corners with 4 Np and 4 Zr. Through its 6 O, Np shares edges with 1 Sc and 1 Zr, and corners with 4 Sc and 4 Zr. Through its 6 O, Zr shares edges with 1 Sc and 1 Np, and corners with 4 Sc and 4 Np.", "The formation energy is relative to hcp Sc (ferromagnetic in r²SCAN, unlike the real metal; the moments lower that metal by about 40 meV per Sc atom), α-Np, ω-Zr (lower in r²SCAN than its usual form) and O₂ molecules.", "The magnetic order is undecided, since the lowest states are too close to rank with confidence.", "The gap depends on the order: in r²SCAN and on the same k-points, another state, with opposed spins and no net moment, has a gap that is 0.09 eV wider.", "The band gap is indirect, from a point near k = (0.24, 0.24, 0.04) to Γ. Both edges of the gap belong to the majority spin. The least direct gap within one spin lies at a point near k = (0.17, 0.17, 0). r²SCAN puts the filled 5f levels of neptunium too high and the empty ones too low, so the real gap may be much wider than r²SCAN's, as it was by 1.5 to 2 eV in our tests of three dioxides. Here k is in the reciprocal axes of the conventional cell.", "A run with spin–orbit coupling can settle in several states, so it was started both afresh and from the saved density of a run without the coupling. The start from the density gives the values with the coupling, since it ended 47 meV per Np atom below the fresh start, which had a gap of 0.66 eV. These starts can't rule out a still lower state. Each run that read the density was on the DFT code, and its time includes a repeat of the run that saved it."]}, "run_times": {"relaxation_and_ground_state": ["The learned potential PET-OMat, first guess at the structure, which DFT may not use (18 atoms): 9 s on 4 vCPUs (AMD EPYC).", "r²SCAN single point, 7 runs: from 16 s (18 atoms, 75 k-points, light settings) to 78 s (36 atoms, 32 k-points, spin-polarised, light settings) on 4 vCPUs (Intel Xeon), summing to 7.5 min.", "r²SCAN single point, 13 runs (spin-polarised): from 22 s to 86 s (both of those: 36 atoms, 32 k-points, light settings) on 16 vCPUs, summing to 11 min.", "r²SCAN relaxation (18 atoms, 72 k-points, spin-polarised, 8 steps): 1.9 min on 16 vCPUs (Intel Xeon).", "r²SCAN single point with band energies, 2 runs (18 atoms, 200 k-points, spin-polarised): 68 s (bands at 47 k-points) and 72 s (bands at 21 k-points) on 16 vCPUs (Intel Xeon).", "r²SCAN single point with band energies (18 atoms, 32 k-points, bands at 20 k-points, spin-polarised): 96 s on 4 vCPUs (Intel Xeon).", "r²SCAN+SOC single point with band energies, 2 runs (18 atoms, 32 k-points): 31 s (bands at 20 k-points) and 10 min (with a search for the band edges over many further k-points) on 16 vCPUs.", "r²SCAN+SOC single point with band energies, 2 runs (18 atoms, 32 k-points): 4.0 min (bands at 20 k-points) and 18 min (with a search for the band edges over many further k-points) on 4 vCPUs (Intel Xeon).", "Together these used 9.1 vCPU-hours."]}}